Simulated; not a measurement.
{"series": "Loss of OtBu from M(MeCp)(OtBu)3 as a radical, in the gas", "what_changes": "the central atom, M", "about": "These values are gathered from the members' own records, and the series may have further members that aren't given here. A pair of members is compared in the methods that have both. The methods disagree on it if two put it in opposite orders, each by more than any stated margin, and it's otherwise too close to tell if one is within that margin. Signs are counted likewise. A percentage is null where the mean size is within the margin. Agreement between methods doesn't show that they're right.", "quantities": [{"quantity": "the reaction's enthalpy at 298 K, in kJ/mol", "methods_and_checks": ["Single points, in Gaussian bases, on PBE0-D3(BJ) structures, with shared vibrational and spin–orbit terms. CCSD(T) is in a triple-zeta basis, with MP2's correction to quadruple zeta. A member may never have been made. The check that follows covers only the members that are marked as within it. On 30 measured transition metals' bond enthalpies (nearly all to F, Cl or methyl, and none of them to Zr or Hf), ωB97M-V is off by a mean of 18 kJ/mol (4.8%), and passes the marks that were set beforehand."], "members": [{"member": "Ti(MeCp)(OtBu)3", "ωB97M-V": 347.0, "PBE0-D3(BJ)": 342.6, "r²SCAN-D4": 364.4, "ωB97M(2)": 372.6}, {"member": "Zr(MeCp)(OtBu)3", "ωB97M-V": 456.4, "PBE0-D3(BJ)": 436.3, "r²SCAN-D4": 432.8, "ωB97M(2)": 459.7}, {"member": "Hf(MeCp)(OtBu)3", "ωB97M-V": 482.8, "PBE0-D3(BJ)": 459.5, "r²SCAN-D4": 456.3, "ωB97M(2)": 484.8}], "agreement": {"margin": 4.0, "all methods": {"on_each_member's_sign": {"agree": 3, "disagree": 0}, "on_each_pair's_order": {"agree": 3, "disagree": 0}}, "PBE0-D3(BJ) against ωB97M-V": {"on_each_member's_sign": {"agree": 3, "disagree": 0}, "on_each_pair's_order": {"agree": 3, "disagree": 0}, "mean_difference": -15.9, "mean_absolute_difference_as_percent_of_the_mean_size": 3.7, "mean_absolute_difference_in_changes_between_members_as_percent_of_their_mean_size": 13.9}, "r²SCAN-D4 against ωB97M-V": {"on_each_member's_sign": {"agree": 3, "disagree": 0}, "on_each_pair's_order": {"agree": 3, "disagree": 0}, "mean_difference": -10.9, "mean_absolute_difference_as_percent_of_the_mean_size": 5.2, "mean_absolute_difference_in_changes_between_members_as_percent_of_their_mean_size": 32.3}, "ωB97M(2) against ωB97M-V": {"on_each_member's_sign": {"agree": 3, "disagree": 0}, "on_each_pair's_order": {"agree": 3, "disagree": 0}, "mean_difference": 10.3, "mean_absolute_difference_as_percent_of_the_mean_size": 2.4, "mean_absolute_difference_in_changes_between_members_as_percent_of_their_mean_size": 17.4}}}, {"quantity": "the length of the bond that breaks, in Å", "methods_and_checks": ["Relaxed in PBE0-D3(BJ), in the DFT code. On 33 measured gas-phase bond lengths, PBE0-D3(BJ) is off by a mean of 0.009 Å (0.5%), and passes the marks that were set beforehand."], "members": [{"member": "Ti(MeCp)(OtBu)3", "PBE0-D3(BJ)": 1.822}, {"member": "Zr(MeCp)(OtBu)3", "PBE0-D3(BJ)": 1.937}, {"member": "Hf(MeCp)(OtBu)3", "PBE0-D3(BJ)": 1.934}]}]}